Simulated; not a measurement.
{"formula": "Ba2Cu2S3", "space_group": "C2/m", "property": "dielectric response", "method": {"name": "r²SCAN perturbation theory for the field, and r²SCAN+rVV10 finite displacements for the vibrations, at 0 K", "program": "dft", "known_error": "In our tests against measurements, in r²SCAN, electronic permittivities over 5, in transition metals' compounds, were typically 16% too high (12 crystals), and static ones under 20 in those compounds were 13% off (10, mostly measured at room temperature)."}, "notes": ["In our tests on crystals that have gaps under 1.5 eV and no Pb or Bi, the electronic permittivity was up to 40% off.", "Our six compounds of Cu had electronic permittivities 15 to 38% too high.", "The indices and the reflectance, at normal incidence, hold well below the gap and above the vibrations, and the polarisability is by Clausius and Mossotti's relation. A single permittivity is a mean over directions, and the single index and the reflectance follow from the mean electronic permittivity. The principal indices are listed lowest first, and the birefringence is their spread.", "Tensors have x along a and y in the plane of a and b, and a Born tensor is that of the atom at its site's listed position, with a row for each direction of the field. An element's sites are numbered in the structure's order.", "The listed frequencies are harmonic, at Γ and transverse, with each degenerate set given once. Stability away from Γ wasn't calculated.", "The remaining notes are on the crystal's structure and ground state.", "r²SCAN+rVV10 puts Cu's and Ag's filled d levels too high, so such a compound's gap is typically 0.6 to 1.1 eV too narrow, and can close."], "caution": "Some of these results are doubtful; see the notes after them.", "values": {"static_permittivity": 11.0, "electronic_permittivity": 6.09, "ionic_permittivity": 4.86, "refractive_index": 2.47, "principal_refractive_indices": [2.244, 2.521, 2.624], "birefringence": 0.38, "reflectance_below_the_gap": 0.179, "electronic_polarisability_Å3_per_formula_unit": 26.7, "static_permittivity_tensor": [[12.3, 0, -0.18], [0, 11.1, 0], [-0.18, 0, 9.47]], "electronic_permittivity_tensor": [[6.2, 0, -0.43], [0, 6.89, 0], [-0.43, 0, 5.19]], "born_charges_e": [{"site": "Ba", "mean": 2.71, "tensor": [[2.87, 0, 0.47], [0, 2.44, 0], [0.26, 0, 2.8]]}, {"site": "Cu", "mean": 0.53, "tensor": [[0.56, 0, -0.45], [0, 0.98, 0], [-0.36, 0, 0.06]]}, {"site": "S1", "mean": -2.15, "tensor": [[-2.69, 0, -0.23], [0, -2.02, 0], [-0.12, 0, -1.72]]}, {"site": "S2", "mean": -2.17, "tensor": [[-2.09, 0, 0.09], [0, -2.41, 0], [0.16, 0, -2.0]]}], "infrared_active_frequencies_cm-1": [79, 93, 105, 176, 199, 210, 225, 295, 323], "permittivity_that_each_adds": [0.46, 0.44, 0.92, 0.77, 0.61, 0.91, 0.36, 0.34, 0.05], "other_optical_frequencies_cm-1": [46, 73, 87, 101, 107, 152, 188, 234, 300], "highest_polar_longitudinal_frequency_cm-1": 329}, "structure": {"cell": {"a": 13.72, "b": 4.12, "c": 6.376, "beta": 99.47}, "sites": [["Ba", "4i", 0.3552, 0, 0.7706], ["Cu", "4i", 0.1124, 0, 0.7707], ["S", "2a", 0, 0, 0], ["S", "4i", 0.3255, 0, 0.2758]], "relaxed_in": "r²SCAN+rVV10", "starting_structure": "a calculated one from the Alexandria database"}, "ground_state": {"method": "r²SCAN+rVV10", "program": "dft", "energy_above_hull_meV_per_atom": 83, "magnetic_order": "none"}, "notes_on_the_results": {"notes": ["The least direct gap is only 1.20 eV in r²SCAN+rVV10, whose gaps are usually too narrow, so the electronic permittivity and the figures that grow with it may be too large. In our tests r²SCAN's ε∞ was 7% above measurement in GaAs, but 29% in Cu₂O, whose band edge has d states.", "Of the 4.86 that the ions add to the mean permittivity, 0.92 comes from the vibration at 105 cm⁻¹ (kinetic energy 48% Cu, 38% Ba and 14% S), 0.91 from that at 210 cm⁻¹ (79% S and 18% Cu) and 0.77 from that at 176 cm⁻¹ (82% S and 11% Cu). The lowest vibration that adds 0.1 or more is at 79 cm⁻¹ (50% Cu, 33% Ba and 18% S), and adds 0.46. The polar vibrations' mean frequency, weighted by what each adds and taken over inverse squares, is 131 cm⁻¹.", "The lowest optical vibration's kinetic energy is 54% Ba, 36% Cu and 11% S, and the highest one's 93% S.", "The structure's symmetry forbids piezoelectricity."]}, "run_times": {"this_property": ["r²SCAN+rVV10 finite-difference Γ-point phonons with their ground state (7 atoms, 128 k-points): 43 s on 16 vCPUs (Intel Xeon).", "r²SCAN DFPT permittivity and Born charges with their ground state (7 atoms, 128 k-points, 432-point k-mesh for the density and further k-points of its own for the field's response): 82 s on 4 vCPUs (AMD EPYC 9R45).", "Together these used 17 vCPU-minutes."]}}